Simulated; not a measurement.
{"formula": "AcMgHgH", "space_group": "P4/nmm", "property": "orbital make-up of the electronic states", "method": {"name": "r²SCAN, with Löwdin's projections of the states", "program": "our DFT code", "known_error": "In our tests on 61 crystals, our DFT code and VASP agreed within 0.05 eV on a centre and 1 point on a share nine times in ten, but another choice of orbitals often changes a share by 10 to 60% of itself, and typically moves a centre by 0.1 eV, or by 0.3 for an early metal's d and 0.7 for a metal's p."}, "notes": ["Our DFT code projects the states on free atoms' orbitals, made orthogonal by Löwdin's method, and our own script averages over energy, so counts and shares are approximate.", "A shell's centre is the mean energy of the middle 80% of its filled states, over all its element's atoms, and its marks are the means around their 10% and 90% points. Its count includes its share of the bonds, so a formally empty shell has one too.", "Energies are from the Fermi level, and states are counted down to −12 eV, or −17 for Ac 6d and Hg 5d. A shell may have gaps between its marks, so its centre is a mean and needn't be a level. Weight in a distant band can pull a mark far out, and the centre too.", "Densities of states are of both spins, and are converged to about 5%, except beside narrow peaks and in dips. Those at the Fermi level are averaged over about 0.1 eV, so beside a steep edge they take in its tail.", "The d shell of Ac is wide enough to take in part of the neighbours' states, so its weight in the filled states and at the Fermi level can be too high.", "The f shell of Ac is empty in the free atom, so its count is mixed in from other states, and its weight in the filled states and at the Fermi level depends much on the projection.", "These states are calculated without spin–orbit coupling, which would split Hg 5d."], "caution": "Some of these results are doubtful; see the notes after them.", "values": {"filled_shells": {"Ac 6d": {"electrons_per_atom": 2.5, "centre_eV": -2.46, "lower_mark_eV": -6.2, "upper_mark_eV": -0.2}, "Ac 5f": {"electrons_per_atom": 0.4, "centre_eV": -2.48, "lower_mark_eV": -6.1, "upper_mark_eV": -0.2}, "Hg 5d": {"electrons_per_atom": 9.9, "centre_eV": -7.74, "lower_mark_eV": -7.9, "upper_mark_eV": -7.6}, "H 1s": {"electrons_per_atom": 1.1, "centre_eV": -4.38, "lower_mark_eV": -5.0, "upper_mark_eV": -2.8}}, "states_at_the_fermi_level_per_eV_per_atom": 0.49, "mean_states_per_eV_per_atom_in_ranges_from_the_fermi_level": {"−1.5 to 0 eV": 0.38, "−0.3 to 0 eV": 0.56, "0 to 0.3 eV": 0.48, "0 to 1.5 eV": 0.36}, "shares_at_the_fermi_level_percent": {"Ac 6d": 47, "Ac 5f": 9, "H 1s": 2, "Hg 5d": 1, "the rest": 41}, "states_at_the_fermi_level_per_eV_per_atom_of_its_element": {"Ac 6d": 0.92, "Ac 5f": 0.18, "Hg 5d": 0.015, "H 1s": 0.036}}, "structure": {"origin_choice": 2, "cell": {"a": 4.46, "c": 9.102}, "sites": [["Ac", "2c", 0.25, 0.25, 0.3549], ["Mg", "2a", 0.75, 0.25, 0], ["Hg", "2c", 0.25, 0.25, 0.7946], ["H", "2b", 0.75, 0.25, 0.5]], "relaxed_in": "r²SCAN", "starting_structure": "a calculated one from the Alexandria database"}, "ground_state": {"method": "r²SCAN", "program": "our DFT code", "energy_above_hull_meV_per_atom": 0, "magnetic_order": "none"}, "notes_on_the_results": {"notes": ["Within 1.5 eV of the Fermi level the density of states, per eV and atom and averaged over about 0.1 eV, is highest (0.61) at −0.30 eV. It stays above half of that from −0.83 to +0.83 eV. Within 1.5 eV of the Fermi level it is lowest (0.14) at the lower end of that range.", "The rest of the states lies in shells that aren't named, such as most elements' outer s, or in no orbital, as between the atoms. At the Fermi level it is so large that the named shells are a poor description. Most metals' empty p shells aren't projected on, so their neighbours' counts and shares take in part of that weight."]}, "run_times": {"this_property": ["Our DFT code, r²SCAN single point with density of states (8 atoms, 256 k-points, 1,800-point k-mesh for the density of states): 24 s on 16 vCPUs (Intel Xeon)."]}}